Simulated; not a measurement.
{"formula": "Hf4AuGeN2", "space_group": "P-6m2", "property": "Mössbauer parameters", "of": {"nucleus": "197Au"}, "method": {"name": "r²SCAN", "program": "dft", "known_error": "Those of linear gold(I) were 11 to 38% too small, and those of square-planar gold(III) up to 1.9 mm/s off, most of all where the measured one is near zero."}, "notes": ["Spin–orbit coupling is left out, which can move the gradients at and beside Hf and Au. In our tests it moved some heavy elements' by next to nothing, and Bi's in Bi₂Se₃ by over half.", "The line was fitted to shifts from −1.47 to +2.45 mm/s, so one outside that range may be further off."], "values": {"sites": {"Au": {"isomer_shift_mm_per_s": null, "quadrupole_splitting_mm_per_s": -5.33, "Vzz_1e21_V_per_m2": -50.2, "asymmetry": 0, "Vzz_axis": "along c"}}}, "structure": {"cell": {"a": 3.244, "c": 13.61}, "sites": [["Hf", "2g", 0, 0, 0.3462], ["Hf", "2h", "1/3", "2/3", 0.1625], ["Au", "1a", 0, 0, 0], ["Ge", "1d", "1/3", "2/3", 0.5], ["N", "2i", "2/3", "1/3", 0.2522]], "relaxed_in": "r²SCAN", "starting_structure": "a calculated one from the Open Quantum Materials Database"}, "ground_state": {"method": "r²SCAN", "program": "dft", "energy_above_hull_meV_per_atom": 116, "magnetic_order": "none"}, "notes_on_the_results": {"notes": ["The parameters are for atoms at rest. Velocities are for the γ ray of 77.3 keV. The splitting has the sign of eQVzz, for the ground level's tabulated quadrupole moment Q of +547 mb (Stone, IAEA, INDC(NDS)-0833, 2021).", "At Au the isomer shift comes out as +5.42 mm/s.", "By Löwdin's projections in the DFT code, Au's d orbitals hold 9.52 electrons, and dxy + dx²−y² − (dxz + dyz)/2 − dz² is +0.09, with z along the axis of Vzz. These counts move charge from anions to cations, so they compare only between sites with like neighbours, and to about 0.03 electron. A positive imbalance makes Vzz more positive, but uneven p orbitals, which aren't counted, often outweigh it.", "The isomer shift is against a source in Pt, from the density at the nucleus by a straight line that is fitted to the measured shifts of 12 sites. It misses those by nearly a fifth of their range, so the shift isn't given as a value."]}, "run_times": {"this_property": ["r²SCAN single point with electric field gradients (8 atoms, 3,750 k-points): 2.4 min on 4 vCPUs (Intel Xeon).", "r²SCAN single point with electric field gradients on a coarser k-mesh as a check (8 atoms, 2,000 k-points): 71 s on 4 vCPUs (Intel Xeon).", "r²SCAN single point (8 atoms, 900 k-points): 79 s on 4 vCPUs (Intel Xeon).", "Together these used 20 vCPU-minutes."]}}